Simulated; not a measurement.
{"formula": "CuBSSe", "space_group": "I-42d", "property": "random alloy", "of": {"alloy": "CuB(S1-xSex)2", "x": 0.5}, "method": {"name": "r²SCAN on a special quasirandom cell of 128 atoms, at 0 K and without the entropy of mixing; the gap is HSE06's without spin–orbit coupling, self-consistent on one k-point, plus what a dense mesh adds in the end members, and with degenerate band edges averaged", "program": "The DFT code, and icet 4.0 for the arrangement", "known_error": "In our tests on 14 alloys of tetrahedral semiconductors, the gap (with spin–orbit coupling, where that was calculated) was on average 0.2 eV narrower than the measured one (mostly at low temperature); outside the nitrides the bowing was on average 0.1 eV off, and usually too small; and six alloys' interaction parameters lay on average 0.03 eV from those fitted to phase diagrams, usually above."}, "notes": ["A point with no name holds a band edge of an end member, and in the alloy may lie on a valley's slope.", "The distances are means over each shared site's 2 nearest atoms.", "Coordinates of k are in the reciprocal axes of the conventional cell."], "structure": {"cell": {"a": 5.141, "c": 9.34}, "sites": [["Cu", "4a", 0, 0, 0], ["B", "4b", 0, 0, 0.5], [{"S": 0.5, "Se": 0.5}, "8d", 0.2999, 0.25, 0.125]], "relaxed_in": "r²SCAN", "starting_structure": "one between the relaxed CuBS2 and CuBSe2, both begun in the structure of CuBS2, which is a calculated one from the Materials Project"}, "values": {"band_gap_eV": 2.43, "band_gap_with_spin_orbit_eV": 2.42, "gap_type": "direct", "valence_top_at": "Γ", "conduction_bottom_at": "Γ", "gaps_to_the_conduction_edge_at_other_points_eV": {"near k = (0.23, 0, 1)": 2.7, "near k = (0.63, 0, 0)": 2.83}, "bowing_at_this_x_eV": 0.59, "end_members_gaps_in_this_structure_eV": {"CuBS2": 2.76, "CuBSe2": 2.39}, "mixing_energy_meV_per_atom": 13.4, "interaction_parameter_eV_per_shared_site": 0.107, "formation_energy_eV_per_atom": -0.303, "density_g_per_cm3": 4.99, "volume_Å3_per_atom": 15.43, "volume_above_vegards_law_percent": 0.0, "mean_nearest_neighbour_distances_Å": {"B–S": 1.96, "B–Se": 2.08}}, "ground_state": {"method": "r²SCAN", "program": "dft", "energy_above_hull_meV_per_atom": 40}, "notes_on_the_results": {"notes": ["Among measured and predicted phases the hull is of Cu3BSe4 (I-42m), BS (C2/m) and CuBS2 (I-42d), and lies 27 meV per atom below the end members in this structure, from which the mixing energy is taken.", "The structure is the supercell's average, in CuBS2's symmetry, and the atoms lie up to 0.21 Å from its sites. A learned potential took the relaxation's first steps, and DFT finished it.", "The formation energy is relative to fcc Cu, α-rhombohedral B, orthorhombic S₈ and trigonal Se."]}, "run_times": {"this_property": ["r²SCAN single point, 2 runs (8 atoms): 6 s (75 k-points, spin-polarised) and 7 s (400 k-points) on 4 vCPUs (AMD EPYC).", "r²SCAN relaxation (8 atoms, 75 k-points, 5 steps): 6 s on 4 vCPUs (AMD EPYC).", "r²SCAN single point with band energies, 2 runs (8 atoms, 75 k-points): 5 s (bands at 3 k-points) and 8 s (bands at 61 k-points) on 4 vCPUs (AMD EPYC).", "The learned potential PET-MAD, first guess at the structure, which DFT may not use (8 atoms): 13 s on 4 vCPUs (AMD EPYC).", "r²SCAN single point, 4 runs (8 atoms): from 7 s (128 k-points) to 11 s (288 k-points) on 4 vCPUs (AMD EPYC), summing to 37 s.", "r²SCAN relaxation (8 atoms, 75 k-points, 5 steps): 10 s on 4 vCPUs (AMD EPYC).", "r²SCAN relaxation (128 atoms, 2×2×2 k-mesh, 4 steps): 2.5 min on 16 vCPUs (AMD EPYC).", "r²SCAN single point with band energies, 4 runs (8 atoms): from 5 s (16 k-points, bands at 4 k-points) to 10 s (75 k-points, bands at 61 k-points) on 4 vCPUs (AMD EPYC), summing to 30 s.", "r²SCAN single point with band energies (128 atoms, 1 k-point, bands at 9 k-points): 2.1 min on 16 vCPUs (AMD EPYC).", "The learned potential PET-MAD, relaxations of the shaken end members, with the choice of their supercell (128 atoms): 48 s on 4 vCPUs (AMD EPYC).", "HSE06 single point with band energies, 4 runs (8 atoms, bands at 4 k-points): from 11 s (16 k-points) to 21 s (75 k-points) on 16 vCPUs (AMD EPYC), summing to 63 s.", "icet and the learned potential PET-MAD, search for a special quasirandom structure, and its relaxation to start DFT from (128 atoms): 99 s on 4 vCPUs (AMD EPYC).", "r²SCAN+SOC single point with band energies, 2 runs (8 atoms, 16 k-points, bands at 4 k-points): 8 to 13 s each on 4 vCPUs (AMD EPYC).", "HSE06 single point with unfolded bands (128 atoms, 1 k-point, bands at 3 k-points): 37 min on 32 vCPUs (AMD EPYC).", "Together these used 21 vCPU-hours.", "Its runs, timed or not, include those on its pure end members."]}}